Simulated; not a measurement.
{"formula": "TaCo5", "space_group": "Cmmm", "property": "relaxed structure and formation energy", "method": {"name": "r²SCAN", "program": "dft", "known_error": "On magnetic metals in our tests, it missed measured formation enthalpies by 0.08 eV per atom and volumes by 2% on average. Its competing phases and elements may have used any of our builds. Put on one zero, their energies agreed within 0.13 meV per atom in nine of ten, but about one magnetic run in fifty ended in another state."}, "notes": ["A learned potential took the relaxation's first steps, and DFT finished it. No distortion of lower symmetry was looked for, except any that an order of spins or orbitals brings, so the crystal may be unstable against one.", "The values with spin–orbit coupling rest on a further run, with no atom moved and the spins started along c. All the others leave it out.", "The hull is built from a list of measured and predicted phases of these elements, in the same method. Most of those were relaxed by a learned potential and then loosely by DFT, which in a few left the potential's cell as it was.", "In our tests the cohesive energies of 22 transition metals missed by 0.4 eV per atom on average, and a compound carries its elements' errors in proportion.", "The states at the Fermi level are averaged over about 0.1 eV.", "A label such as Co1 counts that element's sites, in the structure's order.", "The formation energy is relative to bcc Ta and ferromagnetic fcc Co (lower in r²SCAN than its usual form).", "Our list of phases has no other structure of this formula, so none was compared.", "r²SCAN puts the magnetic metals Cr, Fe and Co too low in energy beside many of their compounds, so one that has been made can seem unstable, most of all where that element is among its competing phases. In our tests, the formation energies of CoSb, Co₂P, Zr₂Co, HfCo₂, FeGe, FeSi and Cr₃Si lay about 0.1 to 0.2 eV per atom above measured ones, but those of Pt's alloys with Cr or Fe (CrPt₃, FePt, FePt₃ and Fe₃Pt) lay about as far below.", "r²SCAN can give a metal moments that are too large, or that the real one lacks, and can choose the wrong order."], "values": {"formation_energy_eV_per_atom": -0.007, "energy_above_hull_meV_per_atom": 62, "cohesive_energy_eV_per_atom": 5.27, "band_gap_eV": 0.0, "states_at_fermi_level_per_eV_per_atom": 0.58, "unenhanced_sommerfeld_coefficient_mJ_per_K2_per_mol_of_atoms": 1.36, "density_g_per_cm3": 11.3, "volume_Å3_per_atom": 11.65, "magnetic_order": "ferromagnetic", "kind_of_order_is_decided_in_this_method": true, "net_moment_μB_per_formula_unit": 6.45, "formation_energy_with_spin_orbit_eV_per_atom": -0.01, "band_gap_with_spin_orbit_eV": 0.0, "states_at_fermi_level_with_spin_orbit_per_eV_per_atom": 0.59, "dimensions_of_bonding": 3, "is_polar": false, "nearest_neighbours_Å": {"Co–Co": 2.42, "Ta–Co": 2.52}, "neighbours": {"Ta": "12 Co (4 at 2.52 and 8 at 2.62 Å) [cuboctahedron]", "Co1": "4 Ta at 2.52 Å and 8 Co (4 at 2.62 and 4 at 2.63 Å) [cuboctahedron]", "Co2": "10 Co at 2.42 to 2.63 Å and 2 Ta at 2.62 Å [cuboctahedron]", "Co3": "10 Co (4 at 2.43, 4 at 2.52 and 2 at 2.62 Å) and 2 Ta at 2.62 Å [cuboctahedron]"}, "shortest_distances_of_other_pairs_Å": {"Ta–Ta": 3.56}, "lowest_mixture_of_other_formulas": [{"formula": "Co", "share_of_atoms": 0.667}, {"formula": "TaCo", "space_group": "Pm-3m", "share_of_atoms": 0.333, "formation_energy_eV_per_atom": -0.207, "structure_is_from": "the Materials Project"}], "energy_above_that_mixture_meV_per_atom": 62}, "structure": {"cell": {"a": 3.558, "b": 10.997, "c": 3.574}, "sites": [["Ta", "2a", 0, 0, 0], ["Co", "2c", 0.5, 0, 0.5], ["Co", "4i", 0, 0.3246, 0], ["Co", "4j", 0, 0.1747, 0.5]], "relaxed_in": "r²SCAN", "before_relaxation": {"source": "a calculated one from the Alexandria database", "space_group": "Cmmm", "cell": {"a": 3.602, "b": 10.899, "c": 3.597}, "sites": [["Ta", "2a", 0, 0, 0], ["Co", "2c", 0.5, 0, 0.5], ["Co", "4i", 0, 0.3257, 0], ["Co", "4j", 0, 0.175, 0.5]]}}, "run_times": {"relaxation_and_ground_state": ["The learned potential PET-OMat, first guess at the structure, which DFT may not use (6 atoms): 6 s on 4 vCPUs (AMD EPYC).", "r²SCAN single point, 2 runs (6 atoms, spin-polarised): 23 s (160 k-points) and 37 s (648 k-points, light settings) on 4 vCPUs (AMD EPYC).", "r²SCAN relaxation, 6 runs (spin-polarised): from 12 s (6 atoms, 576 k-points, 6 steps) to 39 s (12 atoms, 288 k-points, 14 steps) on 16 vCPUs (AMD EPYC), summing to 2.7 min.", "r²SCAN single point, 10 runs (6 atoms): from 7 s (648 k-points, light settings) to 37 s (648 k-points, spin-polarised, light settings) on 4 vCPUs (AMD EPYC), summing to 3.6 min.", "r²SCAN single point, 21 runs (12 atoms, spin-polarised): from 7 s (324 k-points, light settings) to 69 s (336 k-points, light settings) on 16 vCPUs, summing to 8.2 min.", "r²SCAN single point with band energies (6 atoms, 1,344 k-points, bands at 485 k-points, spin-polarised): 17 s on 16 vCPUs (AMD EPYC).", "r²SCAN single point with density of states (6 atoms, 288 k-points, 2,304-point k-mesh for the density of states, spin-polarised): 15 s on 16 vCPUs (AMD EPYC).", "r²SCAN+SOC single point with density of states (6 atoms, 288 k-points, 2,304-point k-mesh for the density of states): 27 s on 16 vCPUs (AMD EPYC).", "Together these used 3.5 vCPU-hours."]}}